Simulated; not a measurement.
{"formula": "MgCr2O4", "space_group": "Cmcm", "property": "the elastic constants, and the bulk, shear and Young's moduli", "method": {"name": "small strains, starting from the crystal as relaxed in vdW-DF2", "program": "VASP 6.6.1", "run_in": "vdW-DF2", "as_run": ["VASP strained the relaxed crystal, in vdW-DF2."], "in_general": "The cell is strained slightly along each independent direction, its atoms are relaxed, and the elastic constants are read from the stresses, in the ground state's own method and magnetic order. The moduli are Hill's means for a dense polycrystal at 0 K. They say how a perfect crystal gives at first, and nothing of when it yields or breaks. Our DFT code, VASP or ABINIT gives the forces and stresses, and our own scripts fit the constants to them. Outside our DFT code they also relax the atoms, and they correct VASP's stress for its cutoff."}, "notes": ["VASP strained the relaxed crystal, in vdW-DF2."], "structure": {"cell": {"a": 2.903, "b": 9.71, "c": 9.914}, "sites": [["Mg", "4c", 0, 0.1128, 0.25], ["Cr", "8f", 0, 0.3682, 0.0719], ["O", "4a", 0, 0, 0], ["O", "4c", 0, 0.464, 0.25], ["O", "8f", 0, 0.2713, 0.6142]], "relaxed_in": "vdW-DF2", "starting_structure": "a calculated one from the Materials Project"}, "values": {"bulk_modulus_in_GPa": 169, "shear_modulus_in_GPa": 81, "Young's_modulus_in_GPa": 209}, "notes_on_the_results": {"notes": ["Elastic constants in GPa (atoms relaxed under strains of about 1%, x along a and y in the plane of a and b, averaged over magnetic domains): C₁₁ = 321, C₁₂ = 103, C₁₃ = 64.6, C₂₂ = 322, C₂₃ = 112, C₃₃ = 321, C₄₄ = 111, C₅₅ = 31.4, C₆₆ = 83.0.", "A polycrystal, by Hill's mean: bulk modulus 169 GPa, shear modulus 80.7 GPa, Young's modulus 209 GPa, Poisson's ratio 0.29."]}, "run_times": {"this_calculation": ["The learned potential PET-OMat, finite-difference Hessian to precondition DFT's relaxation, 9 runs (28 atoms): 10 to 16 s each on 4 vCPUs (AMD EPYC), summing to 2.2 min.", "VASP, vdW-DF2 relaxation in a fixed cell for the elastic constants, 9 runs (28 atoms, 90 k-points, spin-polarised): from 15 min to 28 min (both of those: 3 steps) on 32 vCPUs, summing to 3.2 h.", "Together these used 102 vCPU-hours."]}}